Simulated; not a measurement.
{"formula": "CsFeOsO6", "space_group": "P312", "property": "electric field gradients and quadrupole couplings", "method": {"name": "r²SCAN+U (U = 2.5 eV on Fe)", "program": "dft", "known_error": "These runs use the DFT code's usual PAW data, as the ground state did."}, "notes": ["The gradients are for atoms at rest. Vzz is the tensor's principal value of largest size. A coupling is the size of eQVzz/h, for the isotope's tabulated quadrupole moment Q (Stone, IAEA, INDC(NDS)-0833, 2021).", "Spin–orbit coupling is left out, which can move the gradients at and beside Os. In our tests it moved some heavy elements' by next to nothing, and Bi's in Bi₂Se₃ by over half.", "We haven't compared a gradient at Os with measurement, so the known error doesn't cover it.", "The gradients are those of the magnetic state, whose order, uneven filling of the orbitals or slight distortion can give a site a gradient or an asymmetry that the structure's symmetry forbids. Where it makes a site's atoms differ, the largest is given. An NQR line leaves out the hyperfine field of that order, which would split it.", "The remaining notes are on the crystal's structure and ground state.", "In our tests on oxides, the gap in r²SCAN with a U missed measured ones by 0.5 eV on average, and was about as often too wide as too narrow.", "r²SCAN+U can choose the wrong magnetic order, or give one to a crystal that really has none."], "values": {"sites": {"Cs": {"Vzz_1e21_V_per_m2": -7.47, "asymmetry": 0.0, "isotope": "133Cs", "quadrupole_coupling_size_MHz": 0.62, "highest_NQR_line_MHz": 0.133}, "Fe": {"Vzz_1e21_V_per_m2": -0.63, "asymmetry": 0.1}, "Os": {"Vzz_1e21_V_per_m2": -12.6, "asymmetry": 0.0, "Vzz_axis": "along c", "isotope": "189Os", "quadrupole_coupling_size_MHz": 262, "highest_NQR_line_MHz": 131}, "O": {"Vzz_1e21_V_per_m2": 5.56, "asymmetry": 0.68, "isotope": "17O", "quadrupole_coupling_size_MHz": 3.44, "highest_NQR_line_MHz": 0.96}}}, "structure": {"cell": {"a": 5.245, "c": 6.551}, "sites": [["Cs", "1a", 0, 0, 0], ["Fe", "1d", "1/3", "2/3", 0.5], ["Os", "1f", "2/3", "1/3", 0.5], ["O", "6l", 0.4164, 0.0221, 0.6654]], "relaxed_in": "r²SCAN+U (U = 2.5 eV on Fe)", "starting_structure": "a calculated one from the Alexandria database"}, "ground_state": {"method": "r²SCAN+U", "program": "dft", "energy_above_hull_meV_per_atom": 124, "magnetic_order": "antiferromagnetic"}, "notes_on_the_results": {"notes": ["By Löwdin's projections in the DFT code, Os's d orbitals hold 5.37 electrons, and dxy + dx²−y² − (dxz + dyz)/2 − dz² is +0.06, with z along the axis of Vzz. These counts move charge from anions to cations, so they compare only between sites with like neighbours, and to about 0.03 electron. A positive imbalance makes Vzz more positive, but uneven p orbitals, which aren't counted, often outweigh it."]}, "run_times": {"this_property": ["r²SCAN+U single point with electric field gradients (18 atoms, 162 k-points, spin-polarised): 3.2 min on 4 vCPUs (Intel Xeon).", "r²SCAN+U single point (18 atoms, 162 k-points, spin-polarised): 38 s on 16 vCPUs (Intel Xeon).", "Together these used 23 vCPU-minutes."]}}